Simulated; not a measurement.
{"material": "Pm-3n Nb₃Pt(100) on P6₃/mmc Nb₂GaC(0001)", "family": "joints between two conductors", "design": {"substrate": "Nb2GaC", "film": "Nb3Pt", "fit": 1}, "method": "One abrupt interface between two stoichiometric slabs in vacuum, at 0 K, with the film strained to the substrate. Indices are on the axes of each space group's standard setting. Each crystal was relaxed beforehand in r²SCAN+rVV10 in VASP. The learned potential PET-MAD ranked its faces and endings, and with D3 chose the arrangement, and but for magnetic metals and some other magnets set the film's thinning and inner displacements and each slab's far face, which DFT holds as they are. r²SCAN+rVV10 in our DFT code (PAW, 480 eV, dipole correction) relaxed up to 6 Å on each side of the interface, and the same atoms of each slab alone, for up to three pairs of endings. The values are those of the pair with the highest work of separation less the cost of its two cuts, which is the potential's less what the bare slabs gain in DFT.", "check_against_measurements": {"summary": "The works were compared with published values for 30 pairs. The 6 pairs of solid elements, whose values rest on estimated surface energies, were 0.27 J/m² off (root mean square), but the 24 of a metal on a carbide, nitride or boride, mostly measured as liquid drops and then raised by 28% (the median by which the solid metals' calculated surface energies exceed their liquids' measured surface tensions), were 1.3 J/m² too high on average, and their differences hardly beat predicting none (1.15 against 1.26 J/m²). The work functions of 41 faces, nearly all of elements, were 0.31 eV off, and 0.11 eV too low on average. Works between other compounds, and the distance, are unchecked. About a fifth of the library was added after this comparison: most of its magnets, ordered alloys and semimetals, every crystal of over 24 atoms, and those with Pr, Nd or a noble gas.", "properties": {"work of separation": {"bar": "missed, with an error in a change of 1.18 J/m², against a bar of 0.45 and 1.44 for predicting no change", "least_change_taken_as_resolved": "1.45 J/m²"}, "contact potential": {"bar": "missed, with an error in a change of 0.41 eV, against a bar of 0.30 and 0.82 for predicting no change", "least_change_taken_as_resolved": "0.45 eV"}}}, "warnings": ["Nothing tests how far the two crystals would react in time, or whether this interface could be grown. Other faces, endings or oxygen contents can give very different values."], "substrate": {"formula": "Nb2GaC", "space_group": "P6_3/mmc", "lattice_lengths_A": [3.126, 3.126, 13.54], "face": "(0001)", "cells_in_the_ending": 1, "outer_planes_before_relaxing": "Nb, C at 1.2 Å, Nb at 2.5 Å", "on_the_relaxed_bare_face": "each element's outermost atom lies at a depth of 0.0 Å for Nb, 1.1 Å for C and 4.6 Å for Ga", "bare_work_function_eV": 4.76}, "film": {"formula": "Nb3Pt", "space_group": "Pm-3n", "lattice_lengths_A": [5.159, 5.159, 5.159], "face": "(100)", "cells_in_the_ending": 1, "outer_planes_before_relaxing": "Nb₂Pt, Nb at 1.3 Å, Nb₂Pt at 2.6 Å", "on_the_relaxed_bare_face": "each element's outermost atom lies at a depth of 0.0 Å for Nb and 0.1 Å for Pt", "note": "The lattice lengths are the unstrained crystal's, and the bare levels the strained film's.", "bare_work_function_eV": 4.4}, "fit": "3 cells of Nb₃Pt(100) on 10 of Nb₂GaC(0001), with [010] along [1-100], in 84.6 Å² and 140 atoms; the film is strained by +5.0% and +1.0% in the plane and −1.8% along its normal", "values": {"work_of_separation_J_per_m2": 5.09, "shortest_distance_across_A": 2.74, "contact_potential_eV": -0.36}, "standard_errors": {}, "definitions": {"work_of_separation_J_per_m2": "The energy to part the interface into two relaxed slabs, with the film still strained.", "shortest_distance_across_A": "The shortest distance between an atom of the substrate and one of the film.", "contact_potential_eV": "The film's work function less the substrate's, on the bare faces that join."}, "search": ["the learned potential PET-MAD, with D3's dispersion, relaxed 32 placings of 4 pairs of endings, and has a work of separation of 5.54 J/m² for this one", "Nb₂GaC ends, before relaxing and in one cell of its face, in Nb, C at 1.2 Å, Nb at 2.5 Å", "Nb₃Pt ends, before relaxing and in one cell of its face, in Nb₂Pt, Nb at 1.3 Å, Nb₂Pt at 2.6 Å"], "other_endings": ["in the same DFT with Nb₂GaC ending in Ga, Nb at 2.2 Å and Nb₃Pt ending in Nb, Nb₂Pt at 1.3 Å, Nb at 2.6 Å, which ranks 0.54 J/m² behind: contact potential −0.45 eV and work of separation 4.50 J/m², with a bare work function of 4.34 eV for Nb₂GaC, a bare work function of 3.89 eV for Nb₃Pt and Nb–Ga nearest across (its joined cell's furthest atom, of Ga, moved 2.14 Å; less sure, for a rearranged joined cell)", "in the same DFT with Nb₃Pt ending in Nb, Nb₂Pt at 1.3 Å, Nb at 2.6 Å, which ranks 0.89 J/m² behind: contact potential −0.87 eV and work of separation 4.19 J/m², with a bare work function of 3.89 eV for Nb₃Pt and Nb–Nb nearest across (its joined cell's furthest atom, of Nb, moved 0.38 Å)"], "bonding": "shortest distance across 2.74 Å (Pt–Nb, the film's atom first); contacts within 1.17 times their covalent radii and 0.7 Å of both atoms' shortest: Pt–Nb 10.6 per nm² at 2.74–3.30 Å, Nb–Nb 24.8 per nm² at 2.81–3.46 Å", "structure": {"cell_A": [[0.0, 5.415, 0.0], [-15.631, 0.0, 0.0], [0.0, 0.0, 38.4]], "symbols": "Ga Nb C Nb Ga Nb C Nb Ga Nb C Nb Ga Nb C Nb Ga Nb C Nb Ga Nb C Nb Ga Nb C Nb Ga Nb C Nb Ga Nb C Nb Ga Nb C Nb Ga Nb C Nb Ga Nb C Nb Ga Nb C Nb Ga Nb C Nb Ga Nb C Nb Ga Nb C Nb Ga Nb C Nb Ga Nb C Nb Ga Nb C Nb Ga Nb C Nb Nb Nb Nb Pt Nb Nb Nb Pt Nb Nb Nb Pt Nb Nb Nb Pt Nb Nb Nb Pt Nb Nb Nb Pt Nb Nb Nb Pt Nb Nb Nb Pt Nb Nb Nb Pt Nb Nb Nb Pt Nb Nb Nb Pt Nb Nb Nb Pt Nb Nb Nb Pt Nb Nb Nb Pt Nb Nb Nb Pt", "substrate_atoms": 80, "positions_from_the_learned_potential_A": [[-12.5, 1.8, 6.86], [-10.94, 0.9, 8.96], [-12.51, 5.41, 10.18], [-12.51, 1.8, 11.41], [-10.94, 0.9, 13.57], [-12.51, 1.81, 15.75], [-12.51, 0.0, 16.98], [-10.96, 0.89, 18.22], [-14.06, 4.51, 6.86], [-12.51, 3.61, 8.96], [-14.07, 2.71, 10.18], [-14.07, 4.51, 11.41], [-12.5, 3.61, 13.57], [-14.07, 4.51, 15.73], [-14.07, 2.72, 16.98], [-12.51, 3.62, 18.23], [-9.38, 1.8, 6.86], [-7.82, 0.9, 8.96], [-9.38, 5.41, 10.18], [-9.38, 1.8, 11.41], [-7.82, 0.9, 13.57], [-9.38, 1.81, 15.75], [-9.38, 0.04, 16.96], [-7.79, 0.92, 18.22], [-10.94, 4.51, 6.86], [-9.38, 3.61, 8.96], [-10.94, 2.71, 10.18], [-10.94, 4.51, 11.41], [-9.38, 3.61, 13.57], [-10.95, 4.52, 15.76], [-10.96, 2.69, 16.97], [-9.37, 3.63, 18.14], [-6.25, 1.8, 6.86], [-4.69, 0.9, 8.96], [-6.26, 5.41, 10.18], [-6.25, 1.8, 11.41], [-4.69, 0.9, 13.57], [-6.25, 1.82, 15.74], [-6.24, 0.02, 16.96], [-4.66, 0.91, 18.13], [-7.81, 4.51, 6.86], [-6.25, 3.61, 8.96], [-7.82, 2.71, 10.18], [-7.82, 4.51, 11.41], [-6.25, 3.61, 13.57], [-7.81, 4.53, 15.76], [-7.8, 2.7, 16.96], [-6.24, 3.64, 18.21], [-3.12, 1.8, 6.86], [-1.57, 0.9, 8.96], [-3.13, 5.41, 10.18], [-3.13, 1.8, 11.41], [-1.56, 0.9, 13.57], [-3.12, 1.8, 15.71], [-3.11, 5.41, 16.93], [-1.57, 0.85, 18.21], [-4.69, 4.51, 6.86], [-3.13, 3.61, 8.96], [-4.69, 2.71, 10.18], [-4.69, 4.51, 11.41], [-3.13, 3.61, 13.57], [-4.69, 4.52, 15.72], [-4.69, 2.72, 16.93], [-3.13, 3.58, 18.14], [-15.63, 1.8, 6.86], [-14.07, 0.9, 8.96], [-0.0, 5.41, 10.18], [-0.0, 1.8, 11.41], [-14.07, 0.9, 13.57], [-15.63, 1.8, 15.73], [-0.02, 5.39, 16.96], [-14.09, 0.88, 18.15], [-1.56, 4.51, 6.86], [-0.0, 3.61, 8.96], [-1.57, 2.71, 10.18], [-1.57, 4.51, 11.41], [-0.0, 3.61, 13.57], [-1.55, 4.5, 15.72], [-1.56, 2.67, 16.95], [-0.03, 3.57, 18.21], [-6.6, 4.93, 31.54], [-7.9, 2.22, 30.37], [-5.31, 2.22, 30.37], [-9.21, 4.92, 30.48], [-6.61, 4.93, 29.17], [-9.22, 0.87, 27.95], [-9.22, 3.57, 27.95], [-6.61, 2.22, 27.91], [-6.61, 4.93, 26.64], [-7.91, 2.22, 25.4], [-5.29, 2.21, 25.4], [-9.21, 4.92, 25.4], [-6.6, 4.96, 24.03], [-9.2, 0.92, 22.95], [-9.22, 3.67, 22.88], [-6.6, 2.26, 22.98], [-6.61, 5.05, 21.33], [-7.92, 2.51, 20.59], [-5.32, 2.23, 20.53], [-9.23, 5.23, 20.43], [-1.39, 4.93, 31.54], [-2.69, 2.22, 30.37], [-0.09, 2.22, 30.37], [-4.0, 4.92, 30.48], [-1.4, 4.93, 29.17], [-4.0, 0.87, 27.95], [-4.01, 3.57, 27.95], [-1.4, 2.22, 27.91], [-1.4, 4.93, 26.64], [-2.7, 2.22, 25.4], [-0.08, 2.21, 25.4], [-4.0, 4.92, 25.4], [-1.4, 4.9, 24.02], [-4.02, 0.83, 22.88], [-3.97, 3.57, 22.9], [-1.39, 2.17, 22.97], [-1.4, 4.78, 21.31], [-2.72, 2.1, 20.54], [-0.07, 1.95, 20.57], [-4.04, 4.86, 20.39], [-11.81, 4.93, 31.54], [-13.11, 2.22, 30.37], [-10.52, 2.22, 30.37], [-14.42, 4.92, 30.48], [-11.82, 4.93, 29.17], [-14.43, 0.87, 27.95], [-14.43, 3.57, 27.95], [-11.82, 2.22, 27.91], [-11.82, 4.93, 26.64], [-13.12, 2.22, 25.4], [-10.5, 2.21, 25.4], [-14.42, 4.92, 25.4], [-11.82, 4.94, 24.04], [-14.41, 0.78, 22.88], [-14.45, 3.53, 22.93], [-11.82, 2.24, 22.97], [-11.8, 4.95, 21.33], [-13.09, 2.08, 20.55], [-10.5, 2.42, 20.56], [-14.36, 4.68, 20.41]], "relaxed_positions_A": [[-12.5, 1.8, 6.86], [-10.94, 0.9, 8.96], [-12.51, 5.41, 10.18], [-12.51, 1.8, 11.41], [-10.94, 0.9, 13.57], [-12.5, 1.81, 15.75], [-12.51, -0.01, 16.99], [-10.97, 0.9, 18.23], [-14.06, 4.51, 6.86], [-12.51, 3.61, 8.96], [-14.07, 2.71, 10.18], [-14.07, 4.51, 11.41], [-12.5, 3.61, 13.57], [-14.06, 4.5, 15.74], [-14.07, 2.71, 16.98], [-12.52, 3.6, 18.23], [-9.38, 1.8, 6.86], [-7.82, 0.9, 8.96], [-9.38, 5.41, 10.18], [-9.38, 1.8, 11.41], [-7.82, 0.9, 13.57], [-9.38, 1.8, 15.76], [-9.38, 0.04, 16.99], [-7.78, 0.94, 18.25], [-10.94, 4.51, 6.86], [-9.38, 3.61, 8.96], [-10.94, 2.71, 10.18], [-10.94, 4.51, 11.41], [-9.38, 3.61, 13.57], [-10.94, 4.52, 15.76], [-10.95, 2.7, 16.98], [-9.39, 3.64, 18.16], [-6.25, 1.8, 6.86], [-4.69, 0.9, 8.96], [-6.26, 5.41, 10.18], [-6.25, 1.8, 11.41], [-4.69, 0.9, 13.57], [-6.26, 1.82, 15.74], [-6.24, 0.02, 16.98], [-4.65, 0.9, 18.14], [-7.81, 4.51, 6.86], [-6.25, 3.61, 8.96], [-7.82, 2.71, 10.18], [-7.82, 4.51, 11.41], [-6.25, 3.61, 13.57], [-7.81, 4.53, 15.78], [-7.8, 2.72, 16.98], [-6.21, 3.63, 18.22], [-3.12, 1.8, 6.86], [-1.57, 0.9, 8.96], [-3.13, 5.41, 10.18], [-3.13, 1.8, 11.41], [-1.56, 0.9, 13.57], [-3.13, 1.8, 15.7], [-3.1, 5.41, 16.93], [-1.57, 0.85, 18.18], [-4.69, 4.51, 6.86], [-3.13, 3.61, 8.96], [-4.69, 2.71, 10.18], [-4.69, 4.51, 11.41], [-3.13, 3.61, 13.57], [-4.7, 4.52, 15.72], [-4.69, 2.72, 16.94], [-3.11, 3.59, 18.16], [-15.63, 1.8, 6.86], [-14.07, 0.9, 8.96], [-0.0, 5.41, 10.18], [-0.0, 1.8, 11.41], [-14.07, 0.9, 13.57], [-15.63, 1.79, 15.72], [-0.02, 5.39, 16.96], [-14.1, 0.88, 18.16], [-1.56, 4.51, 6.86], [-0.0, 3.61, 8.96], [-1.57, 2.71, 10.18], [-1.57, 4.51, 11.41], [0.0, 3.61, 13.57], [-1.56, 4.49, 15.71], [-1.56, 2.66, 16.95], [-0.03, 3.57, 18.21], [-6.61, 4.93, 31.59], [-7.91, 2.22, 30.42], [-5.31, 2.22, 30.42], [-9.22, 4.92, 30.53], [-6.62, 4.92, 29.22], [-9.22, 0.87, 28.0], [-9.22, 3.57, 28.0], [-6.61, 2.22, 27.96], [-6.62, 4.93, 26.69], [-7.92, 2.22, 25.45], [-5.3, 2.21, 25.45], [-9.22, 4.92, 25.44], [-6.61, 4.95, 24.07], [-9.22, 0.91, 22.98], [-9.23, 3.65, 22.93], [-6.6, 2.24, 23.01], [-6.62, 5.04, 21.35], [-7.95, 2.53, 20.63], [-5.36, 2.19, 20.54], [-9.22, 5.23, 20.44], [-1.4, 4.93, 31.59], [-2.7, 2.22, 30.42], [-0.1, 2.22, 30.42], [-4.01, 4.92, 30.53], [-1.41, 4.92, 29.22], [-4.01, 0.87, 28.0], [-4.01, 3.57, 28.0], [-1.4, 2.22, 27.96], [-1.41, 4.93, 26.69], [-2.71, 2.22, 25.45], [-0.09, 2.21, 25.45], [-4.01, 4.92, 25.44], [-1.4, 4.9, 24.05], [-4.0, 0.85, 22.91], [-4.0, 3.58, 22.92], [-1.4, 2.23, 22.98], [-1.4, 4.8, 21.31], [-2.75, 2.07, 20.53], [-0.06, 1.93, 20.57], [-4.05, 4.83, 20.41], [-11.82, 4.93, 31.59], [-13.12, 2.22, 30.42], [-10.52, 2.22, 30.42], [-14.43, 4.92, 30.53], [-11.83, 4.92, 29.22], [-14.43, 0.87, 28.0], [-14.43, 3.57, 28.0], [-11.83, 2.22, 27.96], [-11.83, 4.93, 26.69], [-13.13, 2.22, 25.45], [-10.51, 2.21, 25.45], [-14.43, 4.92, 25.44], [-11.83, 4.93, 24.05], [-14.44, 0.79, 22.9], [-14.43, 3.54, 22.94], [-11.83, 2.22, 23.0], [-11.8, 4.94, 21.28], [-13.08, 2.04, 20.57], [-10.49, 2.43, 20.58], [-14.38, 4.67, 20.43]], "largest_force_eV_per_A": 0.079}, "run_times": ["structure search with the learned potential PET-MAD and D3 (140 atoms): 163 s on 16 vCPUs (Intel Xeon).", "r²SCAN+rVV10 relaxation of a slab in our DFT code, 7 runs (60 to 140 atoms): 46 to 718 s each on 16 vCPUs (AMD EPYC, Intel Xeon).", "r²SCAN+rVV10 single point of a slab in our DFT code, 7 runs (60 to 140 atoms): 23 to 382 s each on 16 vCPUs (AMD EPYC, Intel Xeon)."]}